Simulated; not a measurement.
{"formula": "C7H6N2S2", "space_group": "P2_1/c", "property": "relaxed structure and formation energy", "method": {"name": "r²SCAN+rVV10", "program": "dft", "known_error": "On molecular and organic crystals with hydrogen in our tests, none with a Hubbard U, it put 14 formation energies 0.1 eV per atom below their measured enthalpies, and made volumes 5% too small, on average. Its competing phases and elements may have used any of our builds. Put on one zero, their energies agreed within 0.13 meV per atom in nine of ten, but about one magnetic run in fifty ended in another state."}, "notes": ["The hull is built from a list of measured and predicted phases of these elements, in the same method. Most of those were relaxed by a learned potential and then loosely by DFT, which in a few left the potential's cell as it was.", "The formation energy leaves out zero-point energy, which matters with so much hydrogen, and in our tests those of compounds rich in N–H bonds lay 0.06 to 0.19 eV per atom below their measured enthalpies.", "The cohesive energy is relative to free atoms, and not to free molecules.", "An organic compound can lie far above the hull and still keep, since its bonds change only over high barriers.", "The groups are judged by their atoms' distances, and leave out bonds to metals.", "A label such as C1 counts that element's sites, in the structure's order.", "The formation energy is relative to graphite, H₂ molecules, N₂ molecules and orthorhombic S₈.", "Our list of phases has no other structure of this formula, so none was compared.", "In a crystal of molecules, the gap in r²SCAN+rVV10 was typically 35 to 45% narrower than by G₀W₀ in our tests."], "values": {"formation_energy_eV_per_atom": 0.044, "energy_above_hull_meV_per_atom": 236, "cohesive_energy_eV_per_atom": 4.88, "band_gap_eV": 2.86, "gap_is_direct": false, "least_direct_gap_eV": 2.93, "density_g_per_cm3": 1.64, "volume_Å3_per_atom": 10.83, "magnetic_order": "none", "covalent_groups_of_non_metals_per_formula_unit": {"C7H6N2S2": 1}, "dimensions_of_bonding": 0, "is_polar": false, "nearest_neighbours_Å": {"H–N": 1.02, "C–H": 1.08, "C–N": 1.36, "C–C": 1.39, "C–S": 1.66}, "neighbours": {"C1, C3, C5 and C7": "1 H at 1.08 Å and 2 C at 1.39 to 1.40 Å (C–C–C 118 to 121°)", "C2": "2 C at 1.39 and 1.40 Å and 1 N at 1.39 Å", "C4": "1 N at 1.36 Å and 2 S at 1.66 and 1.75 Å", "C6": "2 C at 1.39 and 1.40 Å (121° apart) and 1 S at 1.74 Å", "H1, H3, H4 and H6": "1 C at 1.08 Å", "H2 and H5": "1 N at 1.02 Å, facing 1 S at 2.81 to 2.99 Å (N–H···S 119 to 152°)", "N1": "2 C at 1.36 and 1.39 Å and 1 N at 1.40 Å", "N2": "2 H at 1.02 Å (106° apart) and 1 N at 1.40 Å", "S1": "1 C at 1.66 Å", "S2": "2 C at 1.74 and 1.75 Å (92° apart)"}, "lowest_mixture_of_other_formulas": [{"formula": "C", "share_of_atoms": 0.392}, {"formula": "(NH4)2S5", "space_group": "P2_1/c", "share_of_atoms": 0.294, "formation_energy_eV_per_atom": -0.3, "structure_is_from": "the Materials Project"}, {"formula": "(NH4)2S", "space_group": "Fm-3m", "share_of_atoms": 0.216, "formation_energy_eV_per_atom": -0.377, "structure_is_from": "OQMD"}, {"formula": "C3H6N6", "space_group": "P2_1/c", "share_of_atoms": 0.098, "formation_energy_eV_per_atom": -0.23}], "energy_above_that_mixture_meV_per_atom": 236}, "structure": {"cell": {"a": 5.206, "b": 13.166, "c": 11.569, "beta": 111.74}, "sites": [["C", "4e", -0.0093, 0.0726, 0.2514], ["C", "4e", 0.0374, 0.5726, 0.6388], ["C", "4e", 0.125, 0.507, 0.3484], ["C", "4e", 0.1542, 0.7178, 0.5531], ["C", "4e", 0.2623, 0.0598, 0.3353], ["C", "4e", 0.3093, 0.5859, 0.7227], ["C", "4e", 0.4258, 0.5192, 0.8214], ["H", "4e", 0.1329, 0.6347, 0.2358], ["H", "4e", 0.2662, 0.146, 0.1305], ["H", "4e", 0.3351, 0.5171, 0.4133], ["H", "4e", 0.3496, 0.1114, 0.413], ["H", "4e", 0.4048, 0.2086, 0.0458], ["H", "4e", 0.3633, 0.029, 0.6138], ["N", "4e", 0.041, 0.147, 0.9527], ["N", "4e", 0.3002, 0.1436, 0.049], ["S", "4e", 0.1199, 0.689, 0.9522], ["S", "4e", 0.454, 0.6934, 0.6829]], "relaxed_in": "r²SCAN+rVV10", "before_relaxation": {"source": "a measured one from the Crystallography Open Database", "space_group": "P2_1/c", "cell": {"a": 5.317, "b": 13.448, "c": 11.878, "beta": 112.64}, "sites": [["C", "4e", 0.0006, 0.0664, 0.2502], ["C", "4e", 0.0376, 0.5751, 0.6402], ["C", "4e", 0.1179, 0.5033, 0.347], ["C", "4e", 0.1461, 0.7172, 0.554], ["C", "4e", 0.2681, 0.0524, 0.3334], ["C", "4e", 0.3044, 0.5896, 0.7227], ["C", "4e", 0.4225, 0.5254, 0.8196], ["H", "4e", 0.0996, 0.6197, 0.2392], ["H", "4e", 0.2796, 0.1387, 0.1138], ["H", "4e", 0.2961, 0.5129, 0.4021], ["H", "4e", 0.3426, 0.0959, 0.3987], ["H", "4e", 0.3915, 0.1987, 0.0455], ["H", "4e", 0.3985, 0.0344, 0.6259], ["N", "4e", 0.0422, 0.1478, 0.9512], ["N", "4e", 0.301, 0.1429, 0.0457], ["S", "4e", 0.1102, 0.692, 0.9551], ["S", "4e", 0.4436, 0.6955, 0.6824]]}}, "measured": ["Measured at 293 K: a = 5.317 Å, b = 13.448 Å, c = 11.878 Å and β = 112.64° (Tsanaktsidis and Tiekink, Zeitschrift für Kristallographie - New Crystal Structures 216, 443, 2001; COD 8101049). The relaxed volume is 6.0% smaller. In the measured cell, the relaxed fractional coordinates put every atom but H within 0.11 Å of its measured place, and every H within 0.29 Å. A measured place of H is often rough, above all where it was found with X-rays, which hardly see H and put it too near the atom that it is bonded to."], "notes_on_the_results": {"notes": ["DFT reaches this structure both by itself and after a learned potential has taken the relaxation's first steps. No distortion of lower symmetry was looked for, except any that an order of spins or orbitals brings, so the crystal may be unstable against one.", "Its volume ends 6% smaller than in the measured structure from which it began. The calculation leaves out thermal and zero-point expansion.", "The strongest bonds, judged by their lengths, form separate C₇H₆N₂S₂ groups, and the shortest contact between those is H–H at 2.15 Å. Between atoms other than H it is C–N at 3.30 Å.", "No moments survive from a start with parallel spins.", "The band gap is indirect, from Γ to the zone-boundary point k = (0.5, 0, 0). The least direct gap lies at the zone-boundary point k = (0.5, 0, 0). Here k is in the reciprocal axes of the conventional cell."]}, "run_times": {"relaxation_and_ground_state": ["The learned potential PET-MAD, first guess at the structure, which DFT may not use (68 atoms): 24 s on 4 vCPUs (Intel Xeon).", "r²SCAN+rVV10 single point, 2 runs (68 atoms, spin-polarised): 28 s (12 k-points) and 42 s (20 k-points) on 16 vCPUs (Intel Xeon).", "r²SCAN+rVV10 relaxation, 4 runs (68 atoms): from 26 s (8 k-points, 6 steps) to 44 s (12 k-points, 13 steps) on 16 vCPUs (Intel Xeon), summing to 2.1 min.", "r²SCAN+rVV10 single point with band energies, 3 runs (68 atoms, 20 k-points): from 16 s (bands at 10 k-points) to 37 s (bands at 31 k-points) on 16 vCPUs (Intel Xeon), summing to 82 s.", "Together these used 76 vCPU-minutes."]}}